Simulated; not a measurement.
{"formula": "Na2NpO2F4", "space_group": "C2/m", "property": "magnetic ground state among collinear orders", "method": {"name": "r²SCAN", "program": "dft", "known_error": "On compounds of Ce, Yb and the actinides in our tests, it told rightly whether a magnet has a net moment or is an antiferromagnet in 29 of 41, and gave moments to 30 of 43 that have no magnetic order."}, "notes": ["The moments are spins alone, and a site's is that within a sphere whose radius is about 0.4 of its atom's shortest bond.", "The values with spin–orbit coupling rest on a further run, with no atom moved and the spins started along c. All the others leave it out. A small change in an actinide's spin doesn't show that the coupling matters little.", "A partly filled 5f shell has several states in r²SCAN, and a calculation can end in one that is up to 0.1 eV per atom above the lowest, with another gap and another ranking of the magnetic orders.", "The moments on neptunium are the spins alone, without the orbital moment, which opposes the spin and is usually as large or larger. The real moments on neptunium, and their order, may be quite different, or they may vanish.", "r²SCAN puts the filled 5f levels of neptunium too high and the empty ones too low, so the real gap may be much wider than r²SCAN's, as it was by 1.5 to 2 eV in our tests of three dioxides.", "With spin–orbit coupling a gap in r²SCAN is usually too narrow, so it needn't be nearer the real one than the gap without."], "caution": "Some of these results are doubtful; see the notes after them.", "structure": {"cell": {"a": 10.192, "b": 6.2, "c": 4.162, "beta": 106.61}, "sites": [["Na", "4i", 0.3778, 0, 0.6364], ["Np", "2a", 0, 0, 0], ["O", "4i", 0.1415, 0, 0.371], ["F", "8j", 0.0903, 0.2851, 0.8311]], "relaxed_in": "r²SCAN", "starting_structure": "a calculated one from the Alexandria database"}, "values": {"magnetic_order": "antiferromagnetic", "kind_of_order_is_decided_in_this_method": false, "net_moment_μB_per_formula_unit": 0.0, "site_moments_μB": {"Np": [0.8, -0.8], "O": [0.03, -0.03]}, "with_spin_orbit": {"sizes_of_spin_moments_μB": {"Np": 0.74}}, "without_it_on_the_same_k_points": {"sizes_of_spin_moments_μB": {"Np": 0.8}}, "list_of_orders": [{"order": "the ground state's order (spins opposed in all of the Np–Np pairs at 4.16 Å and half at 5.96 Å)", "energy_meV_per_magnetic_atom": -0.4}, {"order": "spins opposed in all of the Np–Np pairs at 4.16 Å and none at 5.96 Å", "energy_meV_per_magnetic_atom": -0.3}, {"order": "spins opposed in all of the Np–Np pairs at 4.16 Å and all at 5.96 Å", "energy_meV_per_magnetic_atom": -0.3}, {"order": "spins opposed in none of the Np–Np pairs at 4.16 Å and half at 5.96 Å", "energy_meV_per_magnetic_atom": -0.1}, {"order": "parallel spins", "energy_meV_per_magnetic_atom": 0}]}, "ground_state": {"method": "r²SCAN", "program": "dft", "energy_above_hull_meV_per_atom": 28}, "notes_on_the_results": {"notes": ["By their coarse meshes of k-points, the list's energies can be several meV off.", "The lowest orders that were compared lie within 1 meV per magnetic atom of each other, so in this method the crystal would order only below about 10 K, if at all, unless other pairs of spins couple more strongly.", "The magnetic order is undecided, since the lowest states are too close to rank with confidence. One of them has a net moment of 1.0 μB per formula unit, and the values are for another. Spins are opposed in all of the Np–Np pairs at 4.16 Å and in half at 5.96 Å. The spins form alternating (1 1 −1) layers, 3.4 Å apart.", "This is the lowest state found from seven collinear starts. The list's distances and energies, per Np, are from rougher runs with fewer k-points, on the structure relaxed from parallel spins. With the full k-points, and relaxed only where that promised a gain, this state lies 0.4 meV per Np below parallel spins. Relaxing this order promised next to no gain, so its structure is the one to which the parallel start relaxed. The gap depends on the order: in r²SCAN and on the same k-points, another state, with a net moment of 1.0 μB per formula unit, has a gap that is 0.10 eV narrower. The list leaves out further states, from −0.1 up."]}}